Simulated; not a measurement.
{"formula": "Cs2AgBi", "space_group": "Cmcm", "property": "Bader charges", "method": {"name": "r²SCAN+rVV10, with Bader's analysis of the density", "program": "our DFT code", "known_error": "In our tests on over 100 crystals, our DFT code's and VASP's mean charges of an element differed by 0.01 e in the median, and by about 0.3 e at most, in perchlorates, where our DFT code's match a calculation with all the electrons."}, "notes": ["A Bader charge is not an oxidation state: in a salt it's usually smaller, and in an alloy it also counts how the atoms share the space.", "Our own script averages the atoms' charges, and gives any maximum of the density on a bond between two like atoms of a non-metal or metalloid to those atoms.", "The values leave out spin–orbit coupling.", "The remaining notes are on the crystal's structure and ground state.", "The gap in r²SCAN+rVV10 is typically 20 to 30% too narrow, by our tests.", "With spin–orbit coupling a gap in r²SCAN+rVV10 is usually too narrow, so it needn't be nearer the real one than the gap without."], "values": {"mean_charges_e": {"Cs": 0.68, "Ag": -0.35, "Bi": -1.01}, "mean_basin_volumes_Å3": {"Cs": 41.9, "Ag": 35.0, "Bi": 51.5}}, "structure": {"cell": {"a": 11.68, "b": 8.486, "c": 6.868}, "sites": [["Cs", "8g", 0.1688, 0.3394, 0.25], ["Ag", "4a", 0, 0, 0], ["Bi", "4c", 0, 0.7447, 0.25]], "relaxed_in": "r²SCAN+rVV10", "starting_structure": "a calculated one, made by putting other elements into a structure from the Materials Project or the Crystallography Open Database and relaxing it with the learned potential PET-OMat"}, "ground_state": {"method": "r²SCAN+rVV10", "program": "our DFT code", "energy_above_hull_meV_per_atom": 0, "magnetic_order": "none"}, "run_times": {"this_property": ["Our DFT code, r²SCAN+rVV10 single point with Bader charges (8 atoms, 144 k-points): 36 s on 4 vCPUs (Intel Xeon)."]}}